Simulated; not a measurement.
{"title": "On CuCl₂(001), one Cu atom takes 1 N₂H₄", "sort": "ligand addition", "process": "A model of a step in thermal atomic layer etching. Materials and reagents are varied systematically, so this pair needn't be a known or workable etch.", "surface": "CuCl₂(001). The reacting atom is one of the top Cu atoms, chosen for its low coordination. It starts with 4 Cl as neighbours, of which no Cl is terminal.", "notation": "Each energy is that of its equation's right side less the left, so it's negative where energy is released. What isn't in square brackets is a gas.", "series": [{"series": "On chlorides, heavier halides and chlorinated surfaces, a metal atom takes 1 N₂H₄", "what_changes": "the surface", "here": "CuCl₂(001)"}, {"series": "On CuCl₂(001), one Cu atom takes 1 of a neutral base", "what_changes": "the ligand", "here": "N₂H₄"}, {"series": "On CuCl₂(001), one Cu atom takes one N₂H₄ after another", "what_changes": "their number", "here": 1}], "method": {"slab": "The slab was cut from the crystal, at r²SCAN+rVV10's lattice, as a stoichiometric and nonpolar one whose ending the learned potential PET-MAD chose. Both its sides were relaxed in r²SCAN+rVV10 before its lowest atoms were held. Its ions start in high spin, all parallel. The searches for lower electronic states keep that order, and no Hubbard U is used. For this record DFT relaxed all but the 30 held atoms of the slab's 90 (Cu₃₀Cl₆₀), in a periodic cell of 13.04 by 13.04 Å at 101° (1.67 nm²) that is 27.5 Å high.", "dft": "Plane-wave PAW DFT in our DFT code, with a cutoff of 570 eV (around which the plane waves fade out), the Γ point alone, Gaussian smearing of 0.02 eV and a dipole correction. Each gas is one molecule in a box, at the same cutoff. Structures were converged on r²SCAN+rVV10's own forces, to 0.03 eV/Å unless a doubt says otherwise, by our optimiser, in which a learned potential only chooses the next point. Each energy is then a single point with a search for lower electronic states, magnetic ones included. The values in HSE06-D3(BJ), rev-vdW-DF2 and RPBE are such single points on r²SCAN+rVV10's structures, and not those methods' own minima or saddles. RPBE has no dispersion term, so can put a state that dispersion binds, as it does a large adsorbed molecule, far too high.", "search": "Each changed surface was searched with the potential PET-MAD-S 1.6, learned from r²SCAN without spin, with D3(BJ) added, in 144 to 480 relaxations from random starts, short hot dynamics, ligands placed anew and hops of anions. The lowest forms were then annealed and ranked again by a second learned potential, for further starts. Only forms in which every ligand is whole and bonded to the reacting atom, and no other metal atom has moved by over 1.6 Å, were counted. Those counts include a deeper search, from new starts and with more moves of anions, for the surface without its Cu atom and 2 Cl. The vacancy was also searched without the limit on moves, which gained 0.1 eV at most. Molecules' shapes and spins were searched with the learned potential OrbMol-v2. DFT relaxed the lowest one or few of each, and its own lowest is given. A lower form may exist.", "crystal": "The bulk crystal is CuCl₂ in the space group C2/m, relaxed in r²SCAN+rVV10, with a 7×7×4 mesh of k-points. It starts as a ferromagnet, and its largest moment in μB ends at 0.7 in HSE06-D3(BJ), 0.5 in RPBE, 0.5 in rev-vdW-DF2 and 0.6 in r²SCAN+rVV10."}, "known_errors": ["This sort of step hasn't been checked against measurements on surfaces.", "A search with twice the effort and another seed led DFT to a form of one of the changed surfaces over 0.1 eV lower in 11 of 46 repeated cases (by up to 1.33 eV). Those repeats were made without any deeper search. On halides, slabs with 1.5 to 2.1 times the atoms changed 12 cases' energies by 0.076 eV on average (2.1% of their mean size), and by at most 0.22. VASP, on the same structures and where it found the same total moments, changed 26 cases' energies by 0.035 eV on average (1.3% of their mean size), and by at most 0.18. A finer k-mesh changed 24 cases' energies by 0.007 eV on average (0.2% of their mean size), and by at most 0.08.", "With two or more ligands on the atom, one search alone can miss a far lower form. ", "Molecules and crystals passed our check of the changes between like cases, against measured or tabulated enthalpies, which include the vibrations that these energies lack. r²SCAN+rVV10's mean errors, with their shares of the enthalpies' mean size, were 0.17 eV (5%) for 19 sublimations of halides, 0.10 eV (9%) for 13 gaseous dimers and adducts, 0.31 eV (33%) for 9 gas reactions that each exchange two to four F for Cl (half of it from InF₃ alone) and 0.33 eV (35%) for 4 reactions that form gaseous acetylacetonates. In the first two groups its values mostly lie above the enthalpies. On r²SCAN+rVV10's structures the four shares were 4, 8, 50 and 52% in HSE06-D3(BJ); 11, 10, 39 and 46% in rev-vdW-DF2; 43, 42, 41 and 53% in RPBE; 4, 5, 35 and 24% in ωB97M-V.", "Energies are electronic ones, extrapolated to no smearing, with no zero-point, thermal or entropy terms and no spin–orbit coupling. They hold for this slab and coverage, and the slab's size wasn't varied for this case.", "These are differences between minima. No barrier was calculated, nor any decomposition of the ligands, and each gas is the one written molecule, though some would condense or form larger ones."], "values": [{"quantity": "energy to take up the last ligand", "definition": "[the starting surface] + N₂H₄ → [the surface with 1 N₂H₄ on its Cu atom]", "eV": {"r²SCAN+rVV10": -0.5, "HSE06-D3(BJ)": -0.29, "rev-vdW-DF2": -0.76, "RPBE": -0.02}, "agreement": "The 3 methods with dispersion agree on the sign, and span 0.47 eV, or 94% of r²SCAN+rVV10's value."}, {"quantity": "energy for the atom to leave with its ligands", "definition": "[the surface with 1 N₂H₄ on its Cu atom] → [the surface without its Cu atom and 2 Cl] + CuCl₂(N₂H₄)", "eV": {"r²SCAN+rVV10": 2.53, "HSE06-D3(BJ)": 2.53, "rev-vdW-DF2": 2.28, "RPBE": 0.29}, "agreement": "The 3 methods with dispersion agree on the sign, and span 0.25 eV, or 10% of r²SCAN+rVV10's value. RPBE, without dispersion, has the same sign as r²SCAN+rVV10."}, {"quantity": "energy for the atom to leave as its plain halide", "definition": "[the starting surface] → [the surface without its Cu atom and 2 Cl] + CuCl₂", "eV": {"r²SCAN+rVV10": 3.57, "HSE06-D3(BJ)": 3.71, "rev-vdW-DF2": 2.79, "RPBE": 1.26}, "agreement": "The 3 methods with dispersion agree on the sign, and span 0.92 eV, or 26% of r²SCAN+rVV10's value. RPBE, without dispersion, has the same sign as r²SCAN+rVV10."}, {"quantity": "energy of the whole removal from this site", "definition": "[the starting surface] + N₂H₄ → [the surface without its Cu atom and 2 Cl] + CuCl₂(N₂H₄)", "eV": {"r²SCAN+rVV10": 2.04, "HSE06-D3(BJ)": 2.24, "rev-vdW-DF2": 1.52, "RPBE": 0.28}, "agreement": "The 3 methods with dispersion agree on the sign, and span 0.72 eV, or 35% of r²SCAN+rVV10's value. RPBE, without dispersion, has the same sign as r²SCAN+rVV10."}, {"quantity": "energy of the whole removal from the bulk crystal", "definition": "[one Cu atom's share of the bulk crystal] + N₂H₄ → CuCl₂(N₂H₄)", "eV": {"r²SCAN+rVV10": 0.48, "HSE06-D3(BJ)": 0.64, "rev-vdW-DF2": 0.3, "RPBE": -0.45}, "agreement": "The 3 methods with dispersion agree on the sign, and span 0.34 eV, or 71% of r²SCAN+rVV10's value. RPBE, without dispersion, has the opposite sign to r²SCAN+rVV10."}], "notes": ["In 4 of the slabs the program warned of a lower magnetic state than the order that is kept.", "In the search for the surface with 1 N₂H₄ on its Cu atom, the learned potential met a form 0.16 eV below its own lowest, in which a ligand was no longer bonded to the reacting atom, and which DFT didn't calculate. That form was passed over, so the state may be metastable.", "In RPBE and rev-vdW-DF2 a slab has next to no gap where r²SCAN+rVV10 gives it one, so those values are less sure.", "HSE06-D3(BJ)'s values are less sure, since the program warned of the surface with 1 N₂H₄ on its Cu atom and the surface without its Cu atom and 2 Cl (lower energy magnetic state).", "rev-vdW-DF2's values are less sure, since the program warned of the starting surface, the surface with 1 N₂H₄ on its Cu atom, the surface without its Cu atom and 2 Cl and CuCl₂ (lower energy magnetic state, changed order, unconfirmed state, fractionally occupied shell).", "RPBE's values are less sure, since the program warned of the starting surface, the surface with 1 N₂H₄ on its Cu atom, the surface without its Cu atom and 2 Cl and CuCl₂ (lower energy magnetic state, changed orbitals)."], "states": {"about": "All of these are r²SCAN+rVV10's, unless a key names another method. An atom's number is its place in the cell, and a bonded neighbour is any atom within about 1.3 times the sum of the covalent radii. Atoms' moments are Hirshfeld's. A slab's gap and edges are those of the whole thin slab at its k-points, surface states and underside included, so they aren't the material's own. Where a molecule has no bound empty level, its LUMO is a state of its box. The dipole is the whole cell's, and is positive where its positive end is on top. Numbers differ from state to state. Positions are those of the reacting atom, its ligands and their bonded neighbours, or of the atoms around a vacancy, with the vacuum along +z.", "each": [{"state": "the starting surface", "formula": "Cu₃₀Cl₆₀", "bonded_neighbours_Å": {"Cu22": "Cl46 2.28, Cl54 2.28, Cl73 2.28, Cl81 2.28"}, "bonds_that_tie_it_to_the_surface_Å": {"Cu22": [2.28, 2.28, 2.28, 2.28]}, "bader_charges_e": {"Cu22": 1.01}, "moments_muB": {"cell": 30.0, "Cu22": 0.58, "sizes on the other Cu": "0.58 to 0.58"}, "gap_eV": {"r²SCAN+rVV10": 0.87, "HSE06-D3(BJ)": 2.53}, "band_edges_from_the_vacuum_eV": {"r²SCAN+rVV10": {"highest_filled": -7.12, "lowest_empty": -6.25}, "HSE06-D3(BJ)": {"highest_filled": -7.99, "lowest_empty": -5.46}}, "dipole_e_Å": 0.0, "positions_Å": "Cu22 5.84 7.99 13.11; Cl46 7.50 8.77 11.75; Cl54 5.40 6.21 11.75; Cl73 6.27 9.77 14.47; Cl81 4.18 7.21 14.47"}, {"state": "the surface with 1 N₂H₄ on its Cu atom", "formula": "Cu₃₀N₂H₄Cl₆₀", "other_starts_relaxed_by_dft_lie_higher_by_eV": [0.0, 0.02], "bonded_neighbours_Å": {"Cu22": "N91 2.03, Cl73 2.29, Cl46 2.34, Cl55 2.36, Cl81 2.43"}, "bonds_that_tie_it_to_the_surface_Å": {"Cu22": [2.29, 2.34, 2.36, 2.43]}, "ligands'_bonds_to_metal_atoms_Å": ["N₂H₄: N91–Cu22 2.03"], "rise_from_its_starting_place_Å": 1.43, "bader_charges_e": {"Cu22": 0.98, "N91": -0.69, "sum over the ligands": 0.31}, "moments_muB": {"cell": 30.0, "Cu22": 0.55, "sizes on the other Cu": "0.57 to 0.60"}, "gap_eV": {"r²SCAN+rVV10": 0.61, "HSE06-D3(BJ)": 2.29}, "band_edges_from_the_vacuum_eV": {"r²SCAN+rVV10": {"highest_filled": -6.31, "lowest_empty": -5.69}, "HSE06-D3(BJ)": {"highest_filled": -7.23, "lowest_empty": -4.95}}, "dipole_e_Å": 0.76, "positions_Å": "Cu22 6.41 8.05 14.54; Cl46 7.23 8.75 12.46; Cl55 7.95 6.26 14.59; Cl73 6.24 10.27 15.05; Cl81 4.11 7.29 14.30; N91 6.09 7.69 16.51; N92 5.74 6.38 16.98; H93 5.33 8.31 16.77; H94 6.91 8.00 17.03; H95 4.93 6.10 16.45; H96 6.50 5.76 16.71"}, {"state": "N₂H₄", "formula": "N₂H₄", "other_starts_relaxed_by_dft_lie_higher_by_eV": [0.12], "bader_charges_e": {"N1": -0.69}}, {"state": "the surface without its Cu atom and 2 Cl", "formula": "Cu₂₉Cl₅₈", "other_starts_relaxed_by_dft_lie_higher_by_eV": [0.18, 0.59], "bonded_neighbours_Å": {"Cl53": "Cu24 2.13, Cu10 2.65", "Cl45": "Cu18 2.13, Cu6 2.65", "Cu24": "Cl53 2.13, Cl84 2.23, Cl61 2.26, Cl81 2.55", "Cu18": "Cl45 2.13, Cl69 2.23, Cl39 2.26, Cl70 2.55", "Cu10": "Cl54 2.27, Cl51 2.28, Cl62 2.29, Cl59 2.32, Cl53 2.65", "Cu6": "Cl54 2.27, Cl51 2.28, Cl46 2.29, Cl43 2.32, Cl45 2.65"}, "moments_muB": {"cell": 29.0, "sizes on the other Cu": "0.57 to 0.59"}, "gap_eV": {"r²SCAN+rVV10": 0.5, "HSE06-D3(BJ)": 2.05}, "dipole_e_Å": 0.07, "positions_Å": "Cu6 9.26 7.32 13.03; Cu10 7.19 4.78 13.03; Cu18 7.91 10.75 12.78; Cu24 3.55 5.42 12.78; Cl45 7.45 8.87 11.88; Cl53 5.30 6.25 11.88"}, {"state": "CuCl₂(N₂H₄)", "formula": "CuN₂H₄Cl₂", "bonded_neighbours_Å": {"Cu1": "N4 1.98, Cl3 2.10, Cl2 2.11"}, "bader_charges_e": {"Cu1": 0.91, "Cl2": -0.62, "Cl3": -0.6, "N4": -0.69}, "moments_muB": {"molecule": 1.0, "Cu1": 0.57, "N4": 0.15, "Cl3": 0.11}, "homo_lumo_gap_eV": {"r²SCAN+rVV10": 1.4, "HSE06-D3(BJ)": 2.99}, "positions_Å": "Cu1 8.05 6.94 8.04; Cl2 6.26 6.97 6.91; Cl3 9.78 6.28 9.01; N4 8.20 8.88 8.38; N5 8.16 9.74 7.23; H6 7.44 9.16 8.99; H7 9.07 9.06 8.89; H8 8.99 9.54 6.69; H9 7.37 9.41 6.68"}, {"state": "CuCl₂", "formula": "CuCl₂", "bonded_neighbours_Å": {"Cu1": "Cl2 2.03, Cl3 2.03"}, "bader_charges_e": {"Cu1": 0.87, "Cl3": -0.43}, "moments_muB": {"molecule": 1.0, "Cu1": 0.49, "Cl2": 0.26, "Cl3": 0.26}}]}, "run_times": ["r²SCAN+rVV10 relaxation in our DFT code, with the learned potential PET-MAD choosing the steps, 11 runs (87 to 96 atoms): 189 to 583 s each on 16 vCPUs (AMD EPYC, Intel Xeon).", "r²SCAN+rVV10 single point in our DFT code, with a search for lower electronic states, 11 runs (87 to 96 atoms): 120 to 533 s each on 16 vCPUs (AMD EPYC, Intel Xeon).", "search for low forms with the learned potential PET-MAD and D3(BJ), 5 runs (87 to 96 atoms): 578 to 1,837 s each on 16 vCPUs (AMD EPYC, Intel Xeon).", "search for low forms with the learned potential PET-MAD and D3(BJ) (90 atoms): 885 s on 32 vCPUs (Intel Xeon).", "rev-vdW-DF2 single point in our DFT code, with a search for lower electronic states, 4 runs (87 to 96 atoms): 92 to 1,456 s each on 16 vCPUs (AMD EPYC, Intel Xeon).", "RPBE single point in our DFT code, with a search for lower electronic states, 4 runs (87 to 96 atoms): 75 to 115 s each on 16 vCPUs (AMD EPYC).", "HSE06-D3(BJ) single point in our DFT code, with a search for lower electronic states, 3 runs (87 to 90 atoms): 19 to 24 s each on one H200.", "anneals by molecular dynamics, and relaxations with a learned potential, and not DFT, 3 runs (87 to 96 atoms): 73 to 114 s each on one shared H100.", "HSE06-D3(BJ) single point in our DFT code, with a search for lower electronic states (96 atoms): 1,139 s on 16 vCPUs (AMD EPYC).", "search for a molecule's low forms with the learned potential OrbMol-v2, 3 runs (3 to 9 atoms): 11 to 27 s each on 8 vCPUs (AMD EPYC).", "r²SCAN+rVV10 relaxation of a molecule in our DFT code, with the learned potential OrbMol-v2 choosing the steps, 4 runs (3 to 9 atoms): 25 to 93 s each on 16 vCPUs (AMD EPYC).", "r²SCAN+rVV10 single point of a molecule in our DFT code, with a search for lower electronic states, 3 runs (3 to 6 atoms): 27 to 78 s each on 8 vCPUs (AMD EPYC).", "rev-vdW-DF2 single point of a molecule in our DFT code, with a search for lower electronic states, 2 runs (3 to 6 atoms): 45 to 66 s each on 8 vCPUs (AMD EPYC).", "RPBE single point of a molecule in our DFT code, with a search for lower electronic states, 2 runs (3 to 6 atoms): 24 to 74 s each on 8 vCPUs (AMD EPYC).", "HSE06-D3(BJ) single point of a molecule in our DFT code, with a search for lower electronic states (6 atoms): 21 s on 8 vCPUs (AMD EPYC).", "ωB97M-V single point of a molecule in our DFT code, with a search for lower electronic states (6 atoms): 74 s on 8 vCPUs (AMD EPYC).", "r²SCAN+rVV10 single point of a molecule in our DFT code, with a search for lower electronic states (9 atoms): 72 s on 16 vCPUs (Intel Xeon).", "rev-vdW-DF2 single point of a molecule in our DFT code, with a search for lower electronic states (9 atoms): 27 s on 16 vCPUs (AMD EPYC).", "RPBE single point of a molecule in our DFT code, with a search for lower electronic states (9 atoms): 39 s on 16 vCPUs (Intel Xeon).", "HSE06-D3(BJ) single point of a molecule in our DFT code, with a search for lower electronic states (9 atoms): 64 s on 16 vCPUs (Intel Xeon).", "ωB97M-V single point of a molecule in our DFT code, with a search for lower electronic states (9 atoms): 139 s on 16 vCPUs (Intel Xeon).", "HSE06-D3(BJ) single point of a molecule in our DFT code, with a search for lower electronic states (3 atoms): 17 s on one H200.", "ωB97M-V single point of a molecule in our DFT code, with a search for lower electronic states (3 atoms): 19 s on one H200.", "r²SCAN+rVV10 single point of the bulk crystal in our DFT code, with a search for lower electronic states (3 atoms): 8 s on 16 vCPUs (AMD EPYC).", "rev-vdW-DF2 single point of the bulk crystal in our DFT code, with a search for lower electronic states (3 atoms): 7 s on 16 vCPUs (AMD EPYC).", "RPBE single point of the bulk crystal in our DFT code, with a search for lower electronic states (3 atoms): 7 s on 16 vCPUs (AMD EPYC).", "HSE06-D3(BJ) single point of the bulk crystal in our DFT code, with a search for lower electronic states (3 atoms): 12 s on one H100."]}